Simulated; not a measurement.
{"material": "amorphous SiO₂/largely crystalline HfO₂ with an oxide layer of Bi", "family": "dipole layers between amorphous silica and largely crystalline hafnia", "design": {"dopant": "Bi", "codopant": null, "share": 50}, "added_cations_1e14_per_cm2": {"Bi": 7.26}, "method": "Learned potentials made this structure. NEP89 quenched the two films, and PET-MAD relaxed them, and then, with every mass set to 25 u, melted the middle of the stack at 5000 K, held it at 3200 K for 4.5 ps, cooled it to 1400 K in 9 ps and then to 100 K, and relaxed it. r²SCAN at 500 eV (PAW, Γ point, dipole correction) then relaxed it for up to 12 steps, towards 0.12 eV/Å. Atoms tagged 0 stayed where the potentials put them, and those tagged 2 moved as one body. The undoped stacks' and crystalline oxides' values were calculated beforehand in the DFT code, with the same PAW files. A threshold shift is the vacuum step of a blank, which is the same stack with a layer of HfO₂, less this stack's.", "check_against_measurements": "This method missed its check: for six elements, differences between mean shifts were 0.32 V off, where 0.25 was allowed and predicting no change gives 0.44. That supports a large change's direction, and not its size. The other quantities are unchecked. No measured shift was compared for Bi.", "limits": "There is no silicon channel, gate metal or fixed charge, and the layer was put at the interface by hand. The potentials have no explicit long-range electrostatics. PET-MAD's energies favour large dipoles more than r²SCAN's do, so it probably exaggerates differences between layers. The slab's free faces can set its gap. The melt's height is fixed by an assumed volume for each oxide, which the added thickness mostly repeats.", "note": "This is one small glass. Its step scatters from glass to glass by 0.6 to 1.2 V, depending on the layer, so only the mean of many is a prediction. A state's shares are as the DFT code divides it among the atoms, and another division would give other shares.", "zero_of_the_shifts": "The blank only adds HfO₂ to HfO₂, which should shift nothing, yet its vacuum step lies 0.26 ± 0.05 V from that of the stack with no layer, for an unknown cause. So the zero of these shifts is unsure by about that much, and those from the blank were mostly more negative than the measured ones.", "threshold_shift_of_all_cells_V": {"mean": -0.673, "standard_error": 0.064, "cells": 128, "mean_from_the_stack_with_no_layer": -0.408}, "r2SCAN": {"vacuum_step_hafnia_less_silica_eV": 0.088, "slab_gap_eV": 3.098, "highest_filled_state_shares": {"O": 0.77, "Si": 0.0, "Hf": 0.02, "Bi": 0.21}, "lowest_empty_state_shares": {"O": 0.44, "Si": 0.01, "Hf": 0.03, "Bi": 0.52}, "threshold_shift_V": -2.091, "largest_force_left_eV_per_angstrom": 0.063, "dopants": {"Bi": {"effective_coordination_number": 3.59, "oxygen_bond_angstrom": 2.174, "share_of_its_oxygens_on_Si": 0.22, "share_of_its_oxygens_on_Hf": 0.56}}, "Si_O_Si_bridges": 46, "oxygens_on_one_Si": 4, "O_O_bonds": 0}, "structure_from_the_learned_potentials": {"cell_angstrom": [10.5, 10.5, 30.0], "elements": "O O Si O Si Si Si O O O O Si O O O O O O O Si O Si O Si O Si Si O O Si O Si O O O O O Si O O Si O Si Si O O Si O O O O Si Si O O O Si O Si O O O O O O O O Si O Si Si O Hf O O Hf O Hf O O Hf O Hf O O O O O Hf Hf O O Hf O O O O Hf O O Hf O O O O O O O Hf Hf O O O O Hf O Hf O Hf Hf O O Hf Hf Hf O O Hf O O Hf O Hf O O O O Hf O Hf O O O O O O Bi Bi Bi Bi Bi O O O Bi O O O O Bi O O Bi O", "tags": "01110001101101101001010101101101101111000100010111111011000110001001110122111111122221211221121121211211112212212122222112221121222221112211212111111111111111111111", "positions_angstrom": [[1.367, 3.552, 9.048], [2.392, 5.464, 10.877], [6.9, 4.884, 9.586], [5.321, 3.727, 12.214], [2.68, 0.043, 7.253], [1.785, 3.06, 7.552], [7.221, 2.867, 5.937], [4.835, 9.587, 13.503], [8.887, 8.685, 10.861], [1.906, 1.447, 7.485], [6.36, 9.549, 11.397], [2.345, 7.046, 11.352], [5.672, 4.278, 8.64], [0.963, 9.197, 14.242], [5.018, 6.334, 13.055], [3.459, 10.0, 8.599], [3.171, 2.743, 13.18], [0.466, 3.497, 6.627], [2.461, 7.602, 8.578], [1.55, 2.808, 13.139], [6.526, 1.433, 5.536], [1.638, 7.651, 14.267], [8.234, 2.994, 7.289], [7.732, 9.799, 10.539], [9.153, 5.465, 6.559], [5.827, 5.266, 12.197], [8.28, 1.143, 12.686], [6.089, 9.77, 6.77], [8.311, 0.709, 11.111], [5.6, 0.048, 12.476], [8.081, 5.749, 8.877], [0.017, 8.829, 10.8], [1.12, 3.177, 11.615], [5.876, 3.805, 6.15], [1.094, 1.325, 13.632], [0.776, 7.438, 11.077], [6.048, 5.777, 10.664], [2.044, 3.907, 10.475], [10.291, 7.312, 7.872], [7.688, 7.738, 7.347], [4.943, 3.433, 7.46], [9.286, 0.208, 13.575], [8.811, 6.591, 7.68], [9.366, 3.856, 6.407], [3.839, 0.305, 6.105], [3.519, 8.031, 10.7], [5.399, 0.698, 6.502], [3.453, 3.091, 10.526], [9.75, 4.993, 12.462], [7.295, 5.078, 12.896], [2.504, 7.335, 12.935], [10.338, 5.123, 13.995], [8.401, 4.161, 12.113], [5.242, 8.067, 8.56], [7.833, 3.932, 10.593], [4.517, 2.291, 16.69], [3.756, 8.474, 9.131], [8.5, 3.417, 5.017], [6.584, 8.789, 7.937], [4.705, 1.151, 11.728], [9.294, 4.738, 15.15], [1.533, 9.385, 6.956], [3.312, 3.668, 7.25], [7.314, 9.8, 8.986], [6.798, 0.839, 13.279], [0.505, 9.265, 9.349], [5.182, 1.82, 7.692], [0.375, 10.404, 13.332], [8.637, 2.698, 12.79], [4.177, 2.663, 11.903], [1.046, 8.33, 8.135], [0.548, 9.989, 11.792], [8.384, 9.598, 23.448], [4.886, 0.533, 24.976], [6.711, 6.522, 19.324], [1.439, 0.045, 19.567], [1.317, 9.308, 21.24], [4.953, 5.352, 19.566], [6.602, 9.305, 19.443], [4.864, 9.303, 21.345], [10.134, 2.524, 20.881], [10.132, 5.466, 23.167], [1.38, 4.346, 23.452], [3.134, 0.21, 23.164], [3.133, 5.457, 23.158], [1.163, 4.956, 17.508], [10.134, 0.215, 23.156], [6.567, 4.019, 19.405], [1.349, 5.325, 19.608], [6.634, 6.933, 24.549], [1.382, 0.532, 24.977], [3.194, 9.174, 19.396], [4.826, 10.468, 19.639], [1.38, 2.974, 24.927], [4.887, 5.679, 17.5], [8.461, 4.831, 17.677], [4.879, 2.975, 24.931], [8.337, 5.298, 19.694], [3.132, 2.931, 22.97], [6.573, 1.304, 19.023], [6.588, 2.678, 20.847], [8.381, 5.785, 24.983], [3.132, 1.197, 19.274], [1.462, 4.064, 21.234], [3.06, 6.46, 19.303], [3.24, 3.933, 19.105], [10.133, 8.188, 22.97], [6.633, 8.187, 22.966], [6.65, 7.907, 20.871], [10.134, 6.936, 24.555], [4.884, 5.784, 24.972], [4.889, 6.79, 21.04], [10.134, 2.939, 22.969], [8.39, 4.034, 21.318], [3.134, 6.93, 24.545], [3.134, 8.183, 22.962], [10.135, 1.682, 24.55], [6.635, 0.214, 23.159], [6.634, 1.68, 24.554], [3.153, 2.66, 20.78], [8.279, 1.525, 20.97], [8.385, 0.532, 24.976], [1.383, 9.597, 23.448], [3.134, 1.68, 24.555], [10.11, 7.85, 20.871], [4.805, 4.058, 21.287], [8.383, 8.227, 24.922], [3.11, 7.849, 20.885], [4.883, 8.225, 24.92], [8.386, 2.974, 24.924], [4.883, 4.342, 23.452], [6.634, 5.461, 23.16], [8.384, 4.349, 23.454], [2.477, 7.496, 15.605], [4.913, 1.512, 21.022], [8.374, 6.786, 21.186], [1.386, 8.226, 24.921], [4.885, 9.596, 23.448], [1.432, 1.543, 21.084], [8.355, 0.012, 19.552], [1.386, 5.784, 24.978], [10.006, 9.054, 19.189], [6.628, 2.935, 22.973], [1.454, 10.212, 17.532], [10.155, 1.102, 19.368], [1.782, 2.414, 16.696], [3.2, 4.065, 16.818], [6.174, 7.95, 13.809], [4.029, 7.685, 17.117], [2.877, 0.664, 16.315], [9.826, 8.914, 16.993], [10.103, 6.381, 19.392], [1.044, 3.996, 14.112], [10.148, 3.816, 19.352], [6.332, 1.122, 16.902], [5.549, 7.655, 15.685], [8.451, 9.324, 21.282], [1.362, 6.777, 21.132], [8.345, 7.514, 16.397], [10.19, 3.499, 17.139], [4.841, 10.229, 17.45], [8.402, 10.393, 17.45], [7.428, 5.722, 16.134], [0.375, 6.626, 14.221]]}, "structure_after_r2SCAN": {"cell_angstrom": [10.5, 10.5, 30.0], "elements": "O O Si O Si Si Si O O O O Si O O O O O O O Si O Si O Si O Si Si O O Si O Si O O O O O Si O O Si O Si Si O O Si O O O O Si Si O O O Si O Si O O O O O O O O Si O Si Si O Hf O O Hf O Hf O O Hf O Hf O O O O O Hf Hf O O Hf O O O O Hf O O Hf O O O O O O O Hf Hf O O O O Hf O Hf O Hf Hf O O Hf Hf Hf O O Hf O O Hf O Hf O O O O Hf O Hf O O O O O O Bi Bi Bi Bi Bi O O O Bi O O O O Bi O O Bi O", "tags": "01110001101101101001010101101101101111000100010111111011000110001001110122111111122221211221121121211211112212212122222112221121222221112211212111111111111111111111", "positions_angstrom": [[1.367, 3.552, 9.048], [2.407, 5.438, 10.88], [6.905, 4.874, 9.592], [5.313, 3.7, 12.179], [2.68, 0.043, 7.253], [1.785, 3.06, 7.552], [7.221, 2.867, 5.937], [4.845, 9.545, 13.587], [8.87, 8.644, 10.826], [1.906, 1.447, 7.485], [6.345, 9.501, 11.421], [2.332, 7.02, 11.365], [5.672, 4.278, 8.64], [0.867, 9.13, 14.228], [5.011, 6.327, 13.018], [3.459, 10.0, 8.599], [3.163, 2.713, 13.167], [0.466, 3.497, 6.627], [2.461, 7.602, 8.578], [1.543, 2.756, 13.132], [6.526, 1.433, 5.536], [1.549, 7.588, 14.286], [8.234, 2.994, 7.289], [7.705, 9.765, 10.556], [9.153, 5.465, 6.559], [5.813, 5.247, 12.185], [8.244, 1.112, 12.686], [6.089, 9.77, 6.77], [8.284, 0.675, 11.111], [5.584, -0.018, 12.524], [8.081, 5.749, 8.877], [-0.0, 8.793, 10.788], [1.116, 3.143, 11.607], [5.876, 3.805, 6.15], [1.09, 1.266, 13.594], [0.767, 7.401, 11.038], [6.051, 5.765, 10.652], [2.049, 3.88, 10.488], [10.291, 7.312, 7.872], [7.688, 7.738, 7.347], [4.943, 3.433, 7.46], [9.257, 0.187, 13.569], [8.811, 6.591, 7.68], [9.366, 3.856, 6.407], [3.839, 0.305, 6.105], [3.496, 8.024, 10.699], [5.399, 0.698, 6.502], [3.444, 3.036, 10.518], [9.747, 4.944, 12.457], [7.283, 5.051, 12.879], [2.437, 7.294, 12.953], [10.289, 5.024, 14.017], [8.392, 4.132, 12.106], [5.242, 8.067, 8.56], [7.841, 3.914, 10.573], [4.233, 1.87, 16.792], [3.756, 8.474, 9.131], [8.5, 3.417, 5.017], [6.584, 8.789, 7.937], [4.695, 1.092, 11.754], [9.21, 4.559, 15.102], [1.533, 9.385, 6.956], [3.312, 3.668, 7.25], [7.314, 9.8, 8.986], [6.774, 0.816, 13.288], [0.505, 9.265, 9.349], [5.182, 1.82, 7.692], [0.336, 10.36, 13.322], [8.602, 2.667, 12.776], [4.177, 2.614, 11.902], [1.046, 8.33, 8.135], [0.516, 9.948, 11.781], [8.073, 9.095, 23.484], [4.575, 0.031, 25.012], [6.398, 6.072, 19.336], [1.129, -0.415, 19.633], [1.001, 8.819, 21.274], [4.656, 4.885, 19.602], [6.283, 8.839, 19.472], [4.552, 8.819, 21.373], [9.819, 2.059, 20.912], [9.821, 4.963, 23.203], [1.069, 3.844, 23.488], [2.823, -0.293, 23.2], [2.822, 4.955, 23.194], [0.911, 4.569, 17.535], [9.823, -0.288, 23.192], [6.291, 3.556, 19.42], [1.064, 4.872, 19.656], [6.323, 6.431, 24.585], [1.071, 0.029, 25.013], [2.884, 8.72, 19.431], [4.52, 10.009, 19.691], [1.069, 2.471, 24.962], [4.55, 5.207, 17.522], [8.231, 4.53, 17.647], [4.568, 2.473, 24.966], [8.03, 4.845, 19.704], [2.821, 2.429, 23.006], [6.284, 0.845, 19.065], [6.291, 2.213, 20.881], [8.07, 5.283, 25.019], [2.819, 0.74, 19.299], [1.137, 3.576, 21.256], [2.764, 6.011, 19.349], [2.936, 3.481, 19.14], [9.822, 7.686, 23.006], [6.322, 7.684, 23.002], [6.341, 7.432, 20.906], [9.823, 6.433, 24.591], [4.572, 5.282, 25.008], [4.587, 6.308, 21.078], [9.823, 2.436, 23.005], [8.104, 3.55, 21.328], [2.823, 6.428, 24.581], [2.822, 7.68, 22.997], [9.824, 1.179, 24.586], [6.324, -0.288, 23.195], [6.323, 1.177, 24.59], [2.846, 2.19, 20.814], [7.966, 1.039, 21.019], [8.074, 0.03, 25.012], [1.072, 9.094, 23.484], [2.823, 1.178, 24.59], [9.804, 7.364, 20.914], [4.508, 3.577, 21.306], [8.072, 7.725, 24.958], [2.805, 7.379, 20.925], [4.572, 7.723, 24.956], [8.074, 2.471, 24.96], [4.572, 3.84, 23.487], [6.323, 4.959, 23.196], [8.073, 3.846, 23.49], [2.351, 7.494, 15.644], [4.611, 1.04, 21.054], [8.061, 6.292, 21.206], [1.075, 7.723, 24.957], [4.574, 9.094, 23.484], [1.124, 1.066, 21.125], [8.048, -0.461, 19.603], [1.074, 5.282, 25.014], [9.687, 8.578, 19.218], [6.317, 2.433, 23.009], [1.1, 9.785, 17.58], [9.839, 0.63, 19.422], [1.468, 2.01, 16.778], [2.951, 3.661, 16.85], [6.145, 7.854, 13.999], [3.861, 7.31, 17.203], [2.563, 0.253, 16.417], [9.571, 8.513, 17.024], [9.813, 5.916, 19.434], [1.018, 3.92, 14.117], [9.847, 3.342, 19.34], [6.033, 0.71, 16.954], [5.31, 7.256, 15.708], [8.137, 8.832, 21.308], [1.062, 6.291, 21.184], [8.072, 7.201, 16.055], [9.959, 3.117, 17.154], [4.544, 9.802, 17.482], [8.108, 9.933, 17.48], [7.278, 5.323, 16.011], [0.31, 6.534, 14.253]]}, "run_times": ["melt and quench of 2 cells with the learned potential PET-MAD, 64 runs (164 atoms): 2,056 to 6,137 s each on 4 vCPUs (AMD EPYC, Intel Xeon).", "r²SCAN relaxation, 128 runs (164 atoms): 102 to 1,683 s each on 16 vCPUs (AMD EPYC, Intel Xeon).", "HSE06 single point, 4 runs (164 atoms): 392 to 1,036 s each on 16 vCPUs (AMD EPYC, Intel Xeon)."]}